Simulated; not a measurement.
{"formula": "Ga2S3", "space_group": "Cc", "property": "point defect", "of": {"defect": "interstitial H"}, "method": {"name": "r²SCAN supercell at one k-point, searched from several starting structures in PBEsol, corrected for its size, and set against HSE06's band edges", "program": "VASP 6.6.1, with our DFT code for the band edges and the permittivity, and pydefect 0.10.1 for the correction", "known_error": "Hydrogen's levels were 0.07 eV from measured ones on average in eight semiconductors; formation energies were 0.5 eV off for Schottky and Frenkel pairs, nearly all in halides, and a like calculation of neutral oxygen vacancies was 0.8 eV off."}, "notes": ["Charges from +1 to −1 were calculated, in a supercell of 50 atoms whose images lie 9.7 Å apart. There, at one mean-value k-point, away from Γ, VASP relaxed twelve defect structures with PBEsol, and then, with r²SCAN, the best at each charge that the defect held. A relaxation stops, often at its first step in the second functional, once it is predicted to gain under 4 meV more in the first or 8 meV in the second, and that gain is counted. One that runs out of steps may have up to 50 meV left. The size correction (after Kumagai and Oba) uses a static permittivity of 7.8 to 11.7 by axis.", "Only its likeliest places were calculated, so a lower one may have been missed. Only the nearest neighbours are listed, so longer bonds may be left out. HSE06 often makes so wide a gap too narrow, by a few tenths of an eV or, in the widest, by over 2 eV, so levels may lie further from one edge or both than is given, and one just inside the true gap may be missed. The edges' error also passes into the formation energies of charged states, and of those with a shallow or localised carrier.", "The remaining notes are on the crystal's structure and ground state.", "The gap in r²SCAN is typically 20 to 30% too narrow, by our tests."], "caution": "Some of these results are doubtful; see the notes after them.", "structure": {"cell": {"a": 11.254, "b": 6.459, "c": 7.059, "beta": 121.07}, "sites": [["Ga", "4a", 0, 0.0663, 0], ["Ga", "4a", 0.159, 0.4024, 0.4902], ["S", "4a", 0.0304, 0.4128, 0.1076], ["S", "4a", 0.202, 0.0894, 0.6343], ["S", "4a", 0.3631, 0.4129, 0.117]], "relaxed_in": "r²SCAN", "starting_structure": "a measured one from the Crystallography Open Database"}, "values": {"host_band_gap_eV": 2.94, "stable_charges": [1, -1], "transition_levels": [{"charges": "+1/-1", "above_valence_band_eV": 2.04, "below_conduction_band_eV": 0.91}], "formation_energy_with_fermi_level_at_valence_band_top_eV": {"+1": -0.38, "-1": 3.69}, "formation_energy_with_fermi_level_in_mid_gap_eV": 1.09, "growth_for_these_energies": {"favours_the_defect": "most", "chemical_potentials_from_elements_at_0_K_eV": {"H": -0.71}, "in_equilibrium_with": ["H₂ gas at 1000 K and 1 bar"]}}, "ground_state": {"method": "r²SCAN", "program": "our DFT code", "energy_above_hull_meV_per_atom": 0, "magnetic_order": "none"}, "notes_on_the_results": {"notes": ["Aligned by the mean electrostatic potential, HSE06's valence-band top lies 0.42 eV below r²SCAN's, and its conduction-band bottom 0.20 eV above r²SCAN's, whose gap is 2.33 eV with the supercell's settings. Unless it is said below, a deep level stays put while those edges move, so its depth changes by that edge's shift.", "The level (+1/−1) takes more than one electron at once (negative U), and there the charge 0 lies 0.32 eV higher with its electron self-trapped (and its self-interaction taken out).", "At a charge of +1, it has 1 S at 1.40 Å. At a charge of −1, it has 1 Ga at 1.54 Å, and one Ga atom has moved 1.0 Å towards it.", "The following capture's numbers are only for information, and aren't settled, since one of its two states is never stable. At a charge of 0 the defect can capture a hole from the valence-band top, which frees 2.35 eV. The atoms then move, by 3.9 amu^½ Å in mass-weighted distance, and give 0.95 eV to phonons, so the emission peaks at 1.41 eV. Of that relaxation, 0.14 eV is the correction for the cell's size, mostly for the ions' polarisation beyond it. The motion and its forces are only those within the cell. By the forces that set off that motion, the phonons' mean energy is 33 meV, and so the Huang–Rhys factor is 29. That makes the band 0.42 eV wide at half its height in the cold, and 0.55 eV at 300 K. The two states' parabolas cross 0.52 eV up, which is the classical barrier to capture without light. Any error in HSE06's gap passes into these energies. This capture is at the level (+1/0), 2.35 eV above the valence-band top and 0.59 eV below the conduction-band bottom. That isn't among the levels above, since the state at a charge of 0 misses being stable by 0.32 eV where it comes nearest. In that state the electron traps itself. 41% of its orbital is on one Ga, with 45% in all on four S nearby. The Ga's 4 bonds to S, of 2.28 to 2.33 Å, lengthen by between 0.15 and 0.26 Å.", "With the Fermi level at the valence-band top, the formation energy is 1.97 eV at a charge of 0. By these runs that charge is never stable.", "H₂ is taken as no richer than at 1000 K and 1 bar, and all else is at 0 K. Steam and hydrogen's other gaseous compounds are counted only as solids at 0 K, so in a crystal that hydrogen reduces easily the true formation energy is higher. With the Fermi level less than 0.38 eV above the valence-band top its energy is below zero, so it would form until it had pushed the Fermi level back."]}, "run_times": {"this_property": ["Our DFT code, r²SCAN single point (10 atoms, 48 k-points): 10 s on 4 vCPUs (AMD EPYC).", "Our DFT code, HSE06 single point with band energies (10 atoms, 48 k-points, bands at 3 k-points): 65 s on 16 vCPUs (AMD EPYC).", "Our DFT code, r²SCAN single point with band energies (10 atoms, 100 k-points, bands at 4 k-points): 10 s on 4 vCPUs (AMD EPYC).", "Our DFT code, r²SCAN DFPT Γ-point phonons, permittivity and Born charges with their ground state (10 atoms, 72 k-points, further k-points of its own for the field's response): 42 s on 16 vCPUs (AMD EPYC).", "pydefect, finite-size charge corrections, 17 runs: 2 to 4 s each on 4 vCPUs, summing to 46 s.", "Its runs, timed or not, include those on the perfect crystal, and any on an element, but not those behind its hull of competing phases."]}}